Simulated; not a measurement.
{"formula": "Hf6Zn5Ga", "space_group": "Immm", "property": "Bader charges", "method": {"name": "r²SCAN, with Bader's analysis of the density", "program": "our DFT code", "known_error": "In our tests on over 100 crystals, our DFT code's and VASP's mean charges of an element differed by 0.01 e in the median, and by about 0.3 e at most, in perchlorates, where our DFT code's match a calculation with all the electrons."}, "notes": ["A Bader charge is not an oxidation state: in a salt it's usually smaller, and in an alloy it also counts how the atoms share the space.", "Our own script averages the atoms' charges, and gives any maximum of the density on a bond between two like atoms of a non-metal or metalloid to those atoms.", "Electrons between the atoms, as in an electride, count as an atom's unless the density has a maximum there.", "The values leave out spin–orbit coupling."], "structure": {"cell": {"a": 4.659, "b": 6.533, "c": 13.971}, "sites": [["Hf", "4g", 0, 0.2492, 0], ["Hf", "8l", 0, 0.2503, 0.3333], ["Zn", "2b", 0, 0.5, 0.5], ["Zn", "4i", 0, 0, 0.1669], ["Zn", "4j", 0.5, 0, 0.3304], ["Ga", "2c", 0.5, 0.5, 0]], "relaxed_in": "r²SCAN", "starting_structure": "a calculated one from the Alexandria database"}, "values": {"mean_charges_e": {"Hf": 1.04, "Zn": -0.99, "Ga": -1.29}, "mean_basin_volumes_Å3": {"Hf": 16.7, "Zn": 18.3, "Ga": 20.7}}, "ground_state": {"method": "r²SCAN", "program": "our DFT code", "energy_above_hull_meV_per_atom": 52, "magnetic_order": "none"}, "run_times": {"this_property": ["Our DFT code, r²SCAN single point with Bader charges (12 atoms, 432 k-points): 17 s on 16 vCPUs (AMD EPYC)."]}}